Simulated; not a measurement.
{"step": "SiClF* → SiCl* + F*", "face": "tetragonal MoSi₂(112)", "about": "Part of a network of reactions for the thermal atomic layer deposition of MoSi2 on itself. The slab was cut from the crystal at rev-vdW-DF2's lattice (a = 3.215, c = 7.867 Å), and is 8.3 Å thick, with its lowest 57% of atoms held and Si outermost. In rev-vdW-DF2 it had the lowest surface energy of 19 endings of 9 low-index faces that aren't polar, each in its smallest cell, at chemical potentials midway between those of the film's equilibria with its two neighbouring solids. In rev-vdW-DF2's tests of this slab with Cl, CO and an adatom, a finer k-mesh than the energies' moved an energy of adsorption by up to 0.02 eV (1.8%), a wider cell (where the site was the same) by 0.03 eV (2.3%), and more held layers by 0.09 eV (7.4%), where the percentages are of those energies' mean size. Its outer atoms shift off their symmetric places, in patterns that lie within 0.02 eV a cell of one another. The film is taken to be this form of the crystal, though it may grow in another, or be amorphous.", "method": "Plane-wave PAW DFT in our DFT code. rev-vdW-DF2 made the structures and vibrations, from starts that learned potentials proposed, and r²SCAN+rVV10, optB88-vdW and RPBE are single points on those structures. optB88-vdW is close kin to rev-vdW-DF2, so their agreement shows little, and RPBE has no dispersion, so it binds large fragments too weakly. A star marks what is adsorbed. Each fragment is alone in its cell on a clean face, where a film that grows is crowded and rough. Energies are electronic, with no zero-point energy unless they say so. The slab is Mo24Si60, with its lowest 48 atoms held, in a cell of 1.24 nm² by 25 Å, with a dipole correction. Its k-mesh is 2×2 shifted for structures and 3×3 for energies, which are extrapolated from a Gaussian smearing of 0.2 eV. Each energy had a search for lower electronic states. rev-vdW-DF2's also tested for a magnet, and the other methods have spin only where it found one. Wavenumbers are with the slab held still, so by the reduced mass the stretch of a bond to one of its atoms is too low, by up to about half where that atom is much the lighter. Reactants and products are each at their lowest found, and apart, from runs that aren't among those timed here. Atoms count as bonded within 1.22 times the sum of their covalent radii plus 0.1 Å, and hollows of different stacking aren't told apart.", "search": "The learned potential PET-MAD began 18 scans and 40 guesses with the bonds half made, and refined the lowest, which it also tried at 24 other places. Another learned potential climbed from 32 copies of the lowest tops. DFT tried 2 of the lowest paths, and a lower one may exist. Moves between sites and conformers are taken to be faster than the step. One calculator jumped between all these structures, which is the likely cause of any warning on its trajectory's energy.", "known_errors": ["Against 15 barriers of small molecules on Ru, Rh, Ir and NiAl, derived from measurements (three are those of functionals that match molecular beams, one of them RPBE), the mean absolute error was 0.41 eV (46% of the mean size) in rev-vdW-DF2, 0.50 (55%) in r²SCAN+rVV10, 0.35 (39%) in optB88-vdW and 0.16 (18%) in RPBE. On average rev-vdW-DF2 put the 7 from the gas 0.56 eV (77%) too low, the 5 splittings on the surface 0.29 eV (31%) too low and the 3 recombinations 0.28 eV (22%) too high. In rev-vdW-DF2, 29 differences between them of over 0.2 eV (0.87 on average) were 58% off, and 86% had the right sign. So rev-vdW-DF2 missed our pass mark (0.2 eV and 25%, with differences under 50% off and 85% right in sign). RPBE met it. Trends between faces are barely tested. No measured case had a halogen, a precursor or a large ligand, or was on Mo or a silicide.", "A random 162 steps were searched again on PET-MAD alone, about three times as hard and from another seed. In rev-vdW-DF2 its top was over 0.1 eV lower (about 14% of a typical barrier) in 24, and that much higher in 11. Only 10 of the lower ones were converged saddles that lead to the products, and those were at most 0.5 eV lower.", "As a test of the program alone, VASP made r²SCAN+rVV10 single points on the same structures for 1099 steps of smaller fragments without spin. Its barriers differed from our DFT code's by a mean 0.004 eV (0.6% of their mean size), and by at most 0.03."], "outcome": "The top is a saddle that was converged on DFT's forces, with a negative curvature along its mode. DFT relaxations from its two sides gave the structures before and after it. Those could stop at 0.05 eV/Å, so either may be a shelf and no true minimum.", "top_above_the_reactants_eV": {"rev-vdW-DF2": 0.68, "r²SCAN+rVV10": 0.73, "optB88-vdW": 0.76, "RPBE": 0.8, "range": "0.12 eV, 16% of their mean size (0.08 eV without RPBE)"}, "reaction_energy_eV": {"rev-vdW-DF2": -0.22, "r²SCAN+rVV10": -0.26, "optB88-vdW": -0.13, "RPBE": -0.29, "range": "0.16 eV, 71% of their mean size (0.13 eV without RPBE)", "signs": "agree"}, "rates": {"about": "By transition-state theory, at kT/h over the highest in free energy of the top and the two sides, with no tunnelling, diffusion or count of equivalent paths. Where two fragments meet, a constant is per site, and is to be multiplied by both coverages. The adsorbate's atoms vibrate harmonically on a rigid slab, with imaginary modes and those under 50 cm⁻¹ raised to that, which understates the entropy of what is loosely bound.", "°C": [200, 300, 400], "forward": {"rev-vdW-DF2_zero_point_change_to_the_top_eV": -0.02, "rev-vdW-DF2_prefactor_over_the_top_at_300_°C_per_s": "2.0e+12", "log10_rate_constant_per_s": {"rev-vdW-DF2": [5.3, 6.5, 7.4], "r²SCAN+rVV10": [4.8, 6.1, 7.0], "optB88-vdW": [4.4, 5.8, 6.8], "RPBE": [4.0, 5.5, 6.5], "range": [1.3, 1.0, 0.9], "range_without_RPBE": [0.9, 0.7, 0.6]}}, "backward": {"rev-vdW-DF2_zero_point_change_to_the_top_eV": 0.0, "rev-vdW-DF2_prefactor_over_the_top_at_300_°C_per_s": "1.6e+12", "log10_rate_constant_per_s": {"rev-vdW-DF2": [2.6, 4.3, 5.5], "r²SCAN+rVV10": [1.7, 3.5, 4.8], "optB88-vdW": [2.7, 4.4, 5.5], "RPBE": [0.6, 2.6, 4.0], "range": [2.1, 1.8, 1.5], "range_without_RPBE": [1.0, 0.9, 0.7]}}}, "in_rev-vdW-DF2": {"apart": {"SiClF*": "Si to 1 Mo and 1 Si", "F*": "F to 1 Si", "SiCl*": "Si to 1 Mo and 4 Si"}, "along_the_path": {"before": {"eV_against_the_top_on_the_structures_mesh": 0.0, "parting_F1–Si2_Å": 1.68, "bonded": "Si to 1 Mo and 3 Si"}, "top": {"eV_against_the_top_on_the_structures_mesh": 0.0, "parting_F1–Si2_Å": 1.72, "bonded": "F to 1 Si; Si to 1 Mo and 4 Si"}, "after": {"eV_against_the_top_on_the_structures_mesh": -0.92, "parting_F1–Si2_Å": 3.23, "bonded": "F to 1 Si; Si to 2 Mo and 4 Si"}}, "at_the_top": {"bonds_to_the_slab_Å": {"F1–Si(s)": [2.28], "Si2–Si(s)": [2.54, 2.56, 2.65, 2.9], "Si2–Mo(s)": [2.63]}, "own_bonds_Å": {"F1–Si2": 1.72, "Si2–Cl3": 2.1}, "bader_charge_e": -0.36, "bader_charges_e": {"F1": -0.86, "Si2": 1.24, "Cl3": -0.73}, "work_function_eV": {"clean": 4.58, "with_it": 4.82}, "d_band_centre_of_the_bonded_atoms_when_clean_eV": -0.28, "largest_move_of_a_slab_atom_Å": 1.01, "wavenumbers_cm-1": "37 68 123 141 160 243 271 488 599", "structure_Å": "F1 0.00 0.00 1.77; Si2 1.34 -0.26 0.73; Cl3 2.70 -0.56 2.31; Si(s) -0.84 0.67 -0.25; Si(s) 2.12 -0.78 -1.75; Mo(s) 1.31 1.64 -1.09; Si(s) 0.42 -2.33 -0.41; Si(s) 3.74 0.84 -0.48"}}, "doubts": ["Some of these results are doubtful; see the notes after them."], "notes_on_the_results": {"doubts": ["SiCl* moves distant atoms of the slab by up to 0.44 Å, so its energy may include a change of the face itself.", "On a rigid slab the saddle has no imaginary mode, so its lowest one is left out of the rates.", "The top moves distant atoms of the slab by up to 0.5 Å, so its energy may include a change of the face itself."]}, "run_times": ["a search for a fragment's poses with the learned potential PET-MAD (87 atoms): 388 s on 16 vCPUs (AMD EPYC).", "a search for a step's saddles with the learned potential PET-MAD (87 atoms): 779 s on 16 vCPUs (AMD EPYC).", "rev-vdW-DF2 search for a saddle and its ends in our DFT code, with the learned potential PET-MAD choosing the steps (87 atoms): 557 s on 16 vCPUs (AMD EPYC).", "rev-vdW-DF2 relaxation of a slab in our DFT code (84 atoms): 23 s on 16 vCPUs (AMD EPYC).", "rev-vdW-DF2 single point on a slab in our DFT code, with a search for lower electronic states, 3 runs (84 to 87 atoms): 16 to 320 s each on 16 vCPUs (AMD EPYC).", "r²SCAN+rVV10 single point on a slab in our DFT code, with a search for lower electronic states, 2 runs (84 to 87 atoms): 92 to 153 s each on 16 vCPUs (AMD EPYC).", "optB88-vdW single point on a slab in our DFT code, with a search for lower electronic states, 2 runs (84 to 87 atoms): 29 to 45 s each on 16 vCPUs (AMD EPYC).", "RPBE single point on a slab in our DFT code, with a search for lower electronic states, 2 runs (84 to 87 atoms): 41 to 53 s each on 16 vCPUs (AMD EPYC).", "searches for saddles and their ends with a learned potential, and not DFT (87 atoms): 26 s on one shared H100.", "rev-vdW-DF2 force constants of an adsorbate by finite differences in our DFT code (87 atoms): 319 s on 16 vCPUs (AMD EPYC)."]}